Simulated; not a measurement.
{"formula": "Mg2InVN4", "space_group": "Pmn2_1", "property": "infrared spectrum", "method": {"name": "r²SCAN, from the harmonic vibrations at Γ and the Born charges", "program": "dft", "known_error": "In our tests of r²SCAN on 200 measured infrared and Raman lines of 41 crystals, half of the frequencies were within 1.6% and nine in ten within 7%, soft ones worst, but no intensity was compared with a measurement."}, "notes": ["By symmetry, the optical modes are 10A2, seen in Raman spectra alone; and 13A1 + 9B1 + 13B2, seen in both Raman and infrared spectra.", "Only a few kinds of bond are examined in naming a mode's motion, so it may also stretch others.", "The lines are at their harmonic, transverse frequencies. Stability away from Γ wasn't calculated. Intensities are areas, averaged over directions and for a mole of the formula as it's written. A relative one has the largest as 100, and is null where symmetry forbids the line. Brackets give the direction of the field that is absorbed. Only the main shares of the kinetic energy are given.", "The remaining notes are on the crystal's structure and ground state.", "The gap in r²SCAN is typically 20 to 30% too narrow, by our tests."], "structure": {"cell": {"a": 6.659, "b": 5.797, "c": 5.313}, "sites": [["Mg", "4b", 0.2481, 0.1677, 0], ["In", "2a", 0, 0.3444, 0.4987], ["V", "2a", 0, 0.6735, 0.9933], ["N", "2a", 0, 0.3722, 0.0898], ["N", "2a", 0, 0.6846, 0.6562], ["N", "4b", 0.2236, 0.8234, 0.1064]], "relaxed_in": "r²SCAN", "starting_structure": "a calculated one from the Alexandria database"}, "values": {"infrared_active_lines": 35, "strongest_line_cm-1": 653, "its_intensity_km_per_mol": 2863, "total_intensity_km_per_mol": 9369, "highest_polar_longitudinal_frequency_cm-1": 841, "lines": [{"frequency_cm-1": 104, "symmetry": "A2", "relative_intensity": null, "raman_active": true, "kinetic_energy": "In 81%"}, {"frequency_cm-1": 117, "symmetry": "A1 (∥ c)", "relative_intensity": 0, "raman_active": true, "kinetic_energy": "In 86%"}, {"frequency_cm-1": 127, "symmetry": "B2 (∥ b)", "relative_intensity": 0, "raman_active": true, "kinetic_energy": "In 92%"}, {"frequency_cm-1": 171, "symmetry": "B1 (∥ a)", "relative_intensity": 2, "raman_active": true, "kinetic_energy": "In 44%, Mg 30%, N 20%"}, {"frequency_cm-1": 178, "symmetry": "A2", "relative_intensity": null, "raman_active": true, "kinetic_energy": "Mg 68%, N 31%"}, {"frequency_cm-1": 189, "symmetry": "A1 (∥ c)", "relative_intensity": 3, "raman_active": true, "kinetic_energy": "In 53%, Mg 18%, N 15%"}, {"frequency_cm-1": 199, "symmetry": "B2 (∥ b)", "relative_intensity": 0, "raman_active": true, "kinetic_energy": "In 46%, V 26%, N 16%"}, {"frequency_cm-1": 212, "symmetry": "A1 (∥ c)", "relative_intensity": 0, "raman_active": true, "kinetic_energy": "V 50%, N 24%, Mg 21%", "motion": "shifts VN₄ groups"}, {"frequency_cm-1": 236, "symmetry": "B2 (∥ b)", "relative_intensity": 0, "raman_active": true, "kinetic_energy": "V 50%, N 22%, Mg 20%", "motion": "shifts VN₄ groups"}, {"frequency_cm-1": 236, "symmetry": "A2", "relative_intensity": null, "raman_active": true, "kinetic_energy": "Mg 83%, N 16%"}, {"frequency_cm-1": 261, "symmetry": "B1 (∥ a)", "relative_intensity": 0, "raman_active": true, "kinetic_energy": "Mg 76%, N 18%"}, {"frequency_cm-1": 282, "symmetry": "A2", "relative_intensity": null, "raman_active": true, "kinetic_energy": "V 53%, N 26%", "motion": "shifts VN₄ groups"}, {"frequency_cm-1": 307, "symmetry": "B1 (∥ a)", "relative_intensity": 0, "raman_active": true, "kinetic_energy": "Mg 87%"}, {"frequency_cm-1": 312, "symmetry": "A2", "relative_intensity": null, "raman_active": true, "kinetic_energy": "Mg 75%"}, {"frequency_cm-1": 313, "symmetry": "A1 (∥ c)", "relative_intensity": 4, "raman_active": true, "kinetic_energy": "Mg 61%, V 26%"}, {"frequency_cm-1": 336, "symmetry": "B1 (∥ a)", "relative_intensity": 14, "raman_active": true, "kinetic_energy": "Mg 40%, V 36%, N 17%"}, {"frequency_cm-1": 344, "symmetry": "B2 (∥ b)", "relative_intensity": 4, "raman_active": true, "kinetic_energy": "Mg 69%, N 20%"}, {"frequency_cm-1": 357, "symmetry": "A1 (∥ c)", "relative_intensity": 17, "raman_active": true, "kinetic_energy": "Mg 68%, N 15%"}, {"frequency_cm-1": 362, "symmetry": "B2 (∥ b)", "relative_intensity": 6, "raman_active": true, "kinetic_energy": "Mg 71%, V 17%"}, {"frequency_cm-1": 376, "symmetry": "A1 (∥ c)", "relative_intensity": 0, "raman_active": true, "kinetic_energy": "Mg 72%, V 16%"}, {"frequency_cm-1": 381, "symmetry": "B2 (∥ b)", "relative_intensity": 3, "raman_active": true, "kinetic_energy": "Mg 72%, V 17%"}, {"frequency_cm-1": 452, "symmetry": "A2", "relative_intensity": null, "raman_active": true, "kinetic_energy": "N 83%", "motion": "turns VN₄ groups"}, {"frequency_cm-1": 457, "symmetry": "B1 (∥ a)", "relative_intensity": 1, "raman_active": true, "kinetic_energy": "N 99%", "motion": "turns VN₄ groups"}, {"frequency_cm-1": 459, "symmetry": "B2 (∥ b)", "relative_intensity": 2, "raman_active": true, "kinetic_energy": "N 79%, Mg 19%", "motion": "turns VN₄ groups"}, {"frequency_cm-1": 470, "symmetry": "A2", "relative_intensity": null, "raman_active": true, "kinetic_energy": "N 79%, Mg 19%", "motion": "turns VN₄ groups"}, {"frequency_cm-1": 478, "symmetry": "A1 (∥ c)", "relative_intensity": 0, "raman_active": true, "kinetic_energy": "N 77%, Mg 22%", "motion": "turns VN₄ groups"}, {"frequency_cm-1": 488, "symmetry": "B1 (∥ a)", "relative_intensity": 0, "raman_active": true, "kinetic_energy": "N 85%", "motion": "turns VN₄ groups"}, {"frequency_cm-1": 497, "symmetry": "A1 (∥ c)", "relative_intensity": 23, "raman_active": true, "kinetic_energy": "N 80%", "motion": "bends VN₄ groups"}, {"frequency_cm-1": 522, "symmetry": "B1 (∥ a)", "relative_intensity": 7, "raman_active": true, "kinetic_energy": "N 79%, Mg 20%", "motion": "bends VN₄ groups"}, {"frequency_cm-1": 530, "symmetry": "A2", "relative_intensity": null, "raman_active": true, "kinetic_energy": "N 81%, Mg 19%", "motion": "bends VN₄ groups"}, {"frequency_cm-1": 530, "symmetry": "B2 (∥ b)", "relative_intensity": 5, "raman_active": true, "kinetic_energy": "N 88%", "motion": "bends VN₄ groups"}, {"frequency_cm-1": 534, "symmetry": "A1 (∥ c)", "relative_intensity": 0, "raman_active": true, "kinetic_energy": "N 93%", "motion": "bends VN₄ groups"}, {"frequency_cm-1": 538, "symmetry": "B2 (∥ b)", "relative_intensity": 11, "raman_active": true, "kinetic_energy": "N 90%", "motion": "bends VN₄ groups"}, {"frequency_cm-1": 552, "symmetry": "B2 (∥ b)", "relative_intensity": 14, "raman_active": true, "kinetic_energy": "N 90%", "motion": "bends VN₄ groups"}, {"frequency_cm-1": 554, "symmetry": "A2", "relative_intensity": null, "raman_active": true, "kinetic_energy": "N 88%", "motion": "bends VN₄ groups"}, {"frequency_cm-1": 557, "symmetry": "B1 (∥ a)", "relative_intensity": 0, "raman_active": true, "kinetic_energy": "N 85%, Mg 15%", "motion": "bends VN₄ groups"}, {"frequency_cm-1": 559, "symmetry": "A1 (∥ c)", "relative_intensity": 1, "raman_active": true, "kinetic_energy": "N 96%", "motion": "bends VN₄ groups"}, {"frequency_cm-1": 653, "symmetry": "B1 (∥ a)", "relative_intensity": 100, "raman_active": true, "kinetic_energy": "N 70%, V 30%", "motion": "stretches V–N antisymmetrically"}, {"frequency_cm-1": 672, "symmetry": "A1 (∥ c)", "relative_intensity": 8, "raman_active": true, "kinetic_energy": "N 72%, V 28%", "motion": "stretches V–N antisymmetrically"}, {"frequency_cm-1": 697, "symmetry": "A1 (∥ c)", "relative_intensity": 63, "raman_active": true, "kinetic_energy": "N 77%, V 23%", "motion": "stretches V–N antisymmetrically"}, {"frequency_cm-1": 701, "symmetry": "A2", "relative_intensity": null, "raman_active": true, "kinetic_energy": "N 72%, V 27%", "motion": "stretches V–N antisymmetrically"}, {"frequency_cm-1": 711, "symmetry": "B2 (∥ b)", "relative_intensity": 17, "raman_active": true, "kinetic_energy": "N 76%, V 24%", "motion": "stretches V–N antisymmetrically"}, {"frequency_cm-1": 752, "symmetry": "B2 (∥ b)", "relative_intensity": 20, "raman_active": true, "kinetic_energy": "N 78%, V 22%", "motion": "stretches V–N antisymmetrically"}, {"frequency_cm-1": 808, "symmetry": "A1 (∥ c)", "relative_intensity": 1, "raman_active": true, "kinetic_energy": "N 100%", "motion": "stretches V–N symmetrically"}, {"frequency_cm-1": 816, "symmetry": "B2 (∥ b)", "relative_intensity": 0, "raman_active": true, "kinetic_energy": "N 98%", "motion": "stretches V–N symmetrically"}]}, "ground_state": {"method": "r²SCAN", "program": "dft", "energy_above_hull_meV_per_atom": 10, "magnetic_order": "none"}, "notes_on_the_results": {"notes": ["The Born charges, as means over directions and each element's atoms, are 2.11 for Mg, 3.11 for In, 3.25 for V and −2.64 for N. A line's dipole needn't follow from the mean Born charges, since their principal values run from 2.04 to 3.81 for In, from 2.25 to 3.90 for V and from −4.76 to −1.46 for N."]}, "run_times": {"this_property": ["r²SCAN DFPT Γ-point phonons, permittivity and Born charges with their ground state (16 atoms, 72 k-points, further k-points of its own for the field's response): 56 s on 16 vCPUs (Intel Xeon)."]}}